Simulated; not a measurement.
{"formula": "Ce6Si4S17", "space_group": "P-1", "property": "a calculation that gave no result", "of": "relaxed structure and ground state", "method": {"name": "LAK", "program": "VASP 6.6.1", "in_general": "The crystal is relaxed with density functional theory in VASP, a plane-wave PAW code, using LAK, a meta-GGA functional, with spin. DFT starts from a learned potential's guess (PET-MAD or PET-OMat) where that lies near the starting structure, and from the starting structure too where the guess goes far. A few collinear magnetic orders are tried wherever a moment survives, and the relaxation keeps the starting symmetry unless such an order lowers it. All this is at 0 K, for perfectly ordered crystals, without zero-point energy, spin–orbit coupling, a Hubbard U or long-range dispersion forces. VASP gives the energies, forces and stresses, and our own optimiser moves the atoms and the cell, with the stress corrected for the finite cutoff."}, "notes": ["Its times may leave out other runs that it had begun."], "structure": {"relaxed_in": null, "starting_structure": "a measured one from the Crystallography Open Database", "before_relaxation": {"space_group": "P-1", "cell": {"a": 8.958, "b": 10.002, "c": 14.265, "alpha": 82.19, "beta": 86.89, "gamma": 89.51}, "sites": [["Ce", "2i", 0.0225, 0.2687, 0.4591], ["Ce", "2i", 0.0816, 0.5789, 0.1666], ["Ce", "2i", 0.1061, 0.8846, 0.8183], ["Ce", "2i", 0.3303, 0.9135, 0.3421], ["Ce", "2i", 0.372, 0.569, 0.6733], ["Ce", "2i", 0.4467, 0.2395, 0.0006], ["Si", "2i", 0.2311, 0.9382, 0.0987], ["Si", "2i", 0.25, 0, 0.5846], ["Si", "2i", 0.2513, 0.559, 0.9227], ["Si", "2i", 0.2735, 0.5567, 0.3949], ["S", "2i", 0.0097, 0.8719, 0.1133], ["S", "2i", 0.0137, 0.9964, 0.6229], ["S", "2i", 0.0422, 0.6473, 0.9524], ["S", "2i", 0.0718, 0.6453, 0.721], ["S", "2i", 0.1059, 0.7, 0.346], ["S", "2i", 0.1841, 0.4821, 0.5327], ["S", "2i", 0.2477, 0.1134, 0.1681], ["S", "2i", 0.2585, 0.3851, 0.8502], ["S", "2i", 0.2946, 0.8095, 0.5402], ["S", "2i", 0.2972, 0.4107, 0.3047], ["S", "2i", 0.3117, 0.1351, 0.4627], ["S", "2i", 0.3215, 0.9808, 0.9572], ["S", "2i", 0.3407, 0.5015, 0.0567], ["S", "2i", 0.3555, 0.0297, 0.7074], ["S", "2i", 0.3674, 0.7844, 0.1666], ["S", "2i", 0.3855, 0.7114, 0.8395], ["S", "2i", 0.4818, 0.652, 0.3981]]}}, "notes_on_the_results": {"notes": ["It was stopped before it finished."]}, "run_times": {"this_calculation": ["The learned potential PET-MAD, first guess at the structure, which DFT may not use (54 atoms): 14 s on 4 vCPUs (Intel Xeon).", "VASP, LAK single point, unfinished (54 atoms, 4 k-points, spin-polarised, light settings): 6.0 h on 16 vCPUs (AMD EPYC).", "Together these used 96 vCPU-hours."]}}